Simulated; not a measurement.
{"formula": "KAl3(SO4)2(OH)6", "space_group": "R-3m", "property": "the elastic constants, and the bulk, shear and Young's moduli", "method": {"name": "small strains, starting from the crystal as relaxed in optB86b-vdW", "program": "VASP 6.6.1", "run_in": "optB86b-vdW", "as_run": ["VASP strained the relaxed crystal, in optB86b-vdW."], "by_quantity": ["bulk modulus: optB86b-vdW, Hill's mean"], "in_general": "The cell is strained slightly along each independent direction, its atoms are relaxed, and the elastic constants are read from the stresses, in the ground state's own method and magnetic order. The moduli are Hill's means for a dense polycrystal at 0 K. They say how a perfect crystal gives at first, and nothing of when it yields or breaks. Our DFT code, VASP or ABINIT gives the forces and stresses, and our own scripts fit the constants to them. Outside our DFT code they also relax the atoms, and they correct VASP's stress for its cutoff."}, "notes": ["VASP strained the relaxed crystal, in optB86b-vdW."], "values": {"bulk_modulus_in_GPa": 66, "shear_modulus_in_GPa": 54, "Young's_modulus_in_GPa": 127}, "structure": {"cell": {"a": 7.02, "c": 17.118}, "sites": [["K", "3a", 0, 0, 0], ["Al", "9d", 0.5, 0, 0.5], ["H", "18h", 0.1358, 0.8642, 0.5539], ["S", "6c", 0, 0, 0.3056], ["O", "6c", 0, 0, 0.3918], ["O", "18h", 0.116, 0.884, 0.724], ["O", "18h", 0.1262, 0.8738, 0.1399]], "relaxed_in": "optB86b-vdW", "starting_structure": "a measured one from the Crystallography Open Database"}, "notes_on_the_results": {"notes": ["Elastic constants in GPa (atoms relaxed under strains of about 1%, x along a and y in the plane of a and b): C₁₁ = 188, C₁₂ = 48.5, C₁₃ = 27.8, C₃₃ = 76.1, C₄₄ = 47.8, C₁₄ = 4.8.", "A polycrystal, by Hill's mean: bulk modulus 66.3 GPa, shear modulus 53.8 GPa, Young's modulus 127 GPa, Poisson's ratio 0.18."]}, "run_times": {"this_calculation": ["The learned potential PET-OMat, finite-difference Hessian to precondition DFT's relaxation, 5 runs (26 atoms): 10 to 14 s each on 4 vCPUs (AMD EPYC), summing to 61 s.", "VASP, optB86b-vdW relaxation in a fixed cell for the elastic constants, 5 runs (26 atoms, 80 k-points): from 96 s (2 steps) to 5.4 min (4 steps) on 32 vCPUs, summing to 20 min.", "Together these used 10 vCPU-hours."]}}